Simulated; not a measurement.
{"material": "P6₃/mmc Zr(0001) on Im-3m Cr(111)", "family": "joints between two conductors", "design": {"substrate": "Cr", "film": "Zr", "fit": 1}, "method": "One abrupt interface between two stoichiometric slabs in vacuum, at 0 K, with the film strained to the substrate. Indices are on the axes of each space group's standard setting. Each crystal was relaxed beforehand in r²SCAN+rVV10 in VASP. The learned potential PET-MAD ranked its faces and endings, and with D3 chose the arrangement, and but for magnetic metals and some other magnets set the film's thinning and inner displacements and each slab's far face, which DFT holds as they are. r²SCAN+rVV10 in our DFT code (PAW, 480 eV, dipole correction) relaxed up to 6 Å on each side of the interface, and the same atoms of each slab alone, for up to three pairs of endings. The values are those of the pair with the highest work of separation less the cost of its two cuts, which is the potential's less what the bare slabs gain in DFT.", "check_against_measurements": {"summary": "The works were compared with published values for 30 pairs. The 6 pairs of solid elements, whose values rest on estimated surface energies, were 0.27 J/m² off (root mean square), but the 24 of a metal on a carbide, nitride or boride, mostly measured as liquid drops and then raised by 28% (the median by which the solid metals' calculated surface energies exceed their liquids' measured surface tensions), were 1.3 J/m² too high on average, and their differences hardly beat predicting none (1.15 against 1.26 J/m²). The work functions of 41 faces, nearly all of elements, were 0.31 eV off, and 0.11 eV too low on average. Works between other compounds, and the distance, are unchecked. About a fifth of the library was added after this comparison: most of its magnets, ordered alloys and semimetals, every crystal of over 24 atoms, and those with Pr, Nd or a noble gas.", "properties": {"work of separation": {"bar": "missed, with an error in a change of 1.18 J/m², against a bar of 0.45 and 1.44 for predicting no change", "least_change_taken_as_resolved": "1.45 J/m²"}, "contact potential": {"bar": "missed, with an error in a change of 0.41 eV, against a bar of 0.30 and 0.82 for predicting no change", "least_change_taken_as_resolved": "0.45 eV"}}}, "warnings": ["r²SCAN makes chromium's moments several times too large, and its real order is a spin-density wave, so these values needn't be real chromium's.", "Chromium's calculated lattice constant is 2.3% over the measured one, so the strains aren't real chromium's.", "Nothing tests how far the two crystals would react in time, or whether this interface could be grown. Other faces, endings or oxygen contents can give very different values."], "substrate": {"formula": "Cr", "space_group": "Im-3m", "lattice_lengths_A": [2.951, 2.951, 2.951], "face": "(111)", "cells_in_the_ending": 1, "outer_planes_before_relaxing": "Cr, Cr at 0.9 Å, Cr at 1.7 Å, Cr at 2.6 Å", "space_group_note": "The group is that without the spins. The cell was relaxed in a magnetic order of lower symmetry.", "bare_work_function_eV": 3.77}, "film": {"formula": "Zr", "space_group": "P6_3/mmc", "lattice_lengths_A": [3.236, 3.236, 5.14], "face": "(0001)", "cells_in_the_ending": 1, "outer_planes_before_relaxing": "Zr, Zr at 2.6 Å", "note": "The lattice lengths are the unstrained crystal's, and the bare levels the strained film's.", "bare_work_function_eV": 4.42}, "fit": "7 cells of Zr(0001) on 4 of Cr(111), with [1-540] along [10-1], in 60.3 Å² and 91 atoms; the film is strained by −2.5% and −2.5% in the plane and +1.7% along its normal", "values": {"work_of_separation_J_per_m2": 3.89, "shortest_distance_across_A": 2.55, "contact_potential_eV": 0.66}, "standard_errors": {}, "definitions": {"work_of_separation_J_per_m2": "The energy to part the interface into two relaxed slabs, with the film still strained.", "shortest_distance_across_A": "The shortest distance between an atom of the substrate and one of the film.", "contact_potential_eV": "The film's work function less the substrate's, on the bare faces that join."}, "search": ["the learned potential PET-MAD, with D3's dispersion, relaxed 32 placings, and has a work of separation of 4.43 J/m² for this one", "Cr ends, before relaxing and in one cell of its face, in Cr, Cr at 0.9 Å, Cr at 1.7 Å, Cr at 2.6 Å", "Zr ends, before relaxing and in one cell of its face, in Zr, Zr at 2.6 Å", "the potential has no spin, and was given V in place of Cr", "in the search, magnetic Cr kept its bulk's structure throughout"], "other_endings": [], "bonding": "shortest distance across 2.55 Å (Zr–Cr, the film's atom first); contacts within 1.17 times their covalent radii and 0.7 Å of both atoms' shortest: Zr–Cr 41.4 per nm² at 2.55–3.19 Å", "magnetism": ["bulk Cr is antiferromagnetic, with 2.7 µB on Cr, which came lowest from 3 collinear starts in VASP's r²SCAN before it was relaxed, by 293 meV for each magnetic atom; longer and non-collinear orders weren't tried, and the real crystal's may differ", "in our DFT code's spheres, which differ from VASP's, its magnetic atoms nearest the interface have 2.5 to 2.7 µB on Cr, against 3.0 to 3.2 µB on Cr at the bare face; inside the slab they have 2.5 µB on Cr", "Cr's cells are counted as magnetic ones, and its slab's moments needn't cancel", "with spins started as in the bulk, the joined cell has −3.7 µB, and its parts −2.3"], "moments_of_the_structures_atoms_bohr_magnetons": [-3.32, 3.0, -2.6, 2.59, -2.49, 2.5, -2.48, 2.49, -2.48, 2.48, -2.53, 2.56, -2.5, 2.69, -3.32, 3.0, -2.59, 2.59, -2.49, 2.5, -2.48, 2.47, -2.48, 2.41, -2.38, 2.57, -2.59, 2.64, -3.32, 3.0, -2.6, 2.59, -2.49, 2.5, -2.48, 2.47, -2.5, 2.48, -2.37, 2.72, -2.52, 2.63, -3.32, 3.0, -2.6, 2.59, -2.49, 2.5, -2.48, 2.47, -2.49, 2.48, -2.38, 2.56, -2.51, 2.65, -0.29, 0.0, -0.0, -0.05, -0.15, -0.11, 0.0, -0.01, -0.02, -0.17, 0.07, 0.02, 0.02, -0.01, -0.08, -0.13, 0.04, -0.0, -0.05, -0.17, -0.13, 0.02, -0.01, -0.01, -0.15, 0.05, 0.02, -0.01, -0.08, -0.16, 0.06, -0.0, -0.01, -0.03, -0.13], "structure": {"cell_A": [[8.346, 0.0, 0.0], [-4.173, 7.228, 0.0], [0.0, 0.0, 38.4]], "symbols": "Cr Cr Cr Cr Cr Cr Cr Cr Cr Cr Cr Cr Cr Cr Cr Cr Cr Cr Cr Cr Cr Cr Cr Cr Cr Cr Cr Cr Cr Cr Cr Cr Cr Cr Cr Cr Cr Cr Cr Cr Cr Cr Cr Cr Cr Cr Cr Cr Cr Cr Cr Cr Cr Cr Cr Cr Zr Zr Zr Zr Zr Zr Zr Zr Zr Zr Zr Zr Zr Zr Zr Zr Zr Zr Zr Zr Zr Zr Zr Zr Zr Zr Zr Zr Zr Zr Zr Zr Zr Zr Zr", "substrate_atoms": 56, "positions_from_the_learned_potential_A": [[2.09, 1.2, 7.54], [-0.0, 0.0, 8.39], [-0.0, 2.41, 9.24], [2.09, 1.2, 10.09], [-0.0, 0.0, 10.95], [0.0, 2.41, 11.8], [2.09, 1.2, 12.65], [-0.0, 0.0, 13.5], [0.0, 2.41, 14.35], [2.09, 1.2, 15.21], [-0.0, 0.0, 16.06], [0.0, 2.41, 16.91], [2.09, 1.2, 17.76], [0.0, 0.0, 18.61], [0.0, 4.82, 7.54], [-2.09, 3.61, 8.39], [-2.09, 6.02, 9.24], [-0.0, 4.82, 10.09], [-2.09, 3.61, 10.95], [-2.09, 6.02, 11.8], [-0.0, 4.82, 12.65], [-2.09, 3.61, 13.5], [-2.09, 6.02, 14.35], [0.0, 4.82, 15.21], [-2.09, 3.61, 16.06], [-2.09, 6.02, 16.91], [0.0, 4.82, 17.76], [-2.09, 3.61, 18.61], [6.26, 1.2, 7.54], [4.17, 0.0, 8.39], [4.17, 2.41, 9.24], [6.26, 1.2, 10.09], [4.17, 0.0, 10.95], [4.17, 2.41, 11.8], [6.26, 1.2, 12.65], [4.17, 0.0, 13.5], [4.17, 2.41, 14.35], [6.26, 1.2, 15.21], [4.17, 0.0, 16.06], [4.17, 2.41, 16.91], [6.26, 1.2, 17.76], [4.17, 0.0, 18.61], [4.17, 4.82, 7.54], [2.09, 3.61, 8.39], [2.09, 6.02, 9.24], [4.17, 4.82, 10.09], [2.09, 3.61, 10.95], [2.09, 6.02, 11.8], [4.17, 4.82, 12.65], [2.09, 3.61, 13.5], [2.09, 6.02, 14.35], [4.17, 4.82, 15.21], [2.09, 3.61, 16.06], [2.09, 6.02, 16.91], [4.17, 4.82, 17.76], [2.09, 3.61, 18.61], [2.98, 1.0, 30.86], [-0.59, 6.51, 28.4], [2.99, 1.01, 25.76], [-0.59, 6.53, 22.91], [2.78, 1.33, 20.6], [0.6, 3.06, 30.86], [1.19, 1.35, 28.4], [0.6, 3.07, 25.76], [1.22, 1.45, 23.28], [0.24, 2.88, 20.1], [4.17, 7.19, 30.86], [4.77, 5.48, 28.4], [4.18, 7.2, 25.76], [4.84, 5.42, 23.28], [4.18, 7.21, 21.14], [-1.79, 5.13, 30.86], [-1.19, 3.42, 28.4], [-1.78, 5.14, 25.76], [-1.19, 3.43, 22.94], [-1.78, 5.56, 20.09], [5.96, 2.03, 30.86], [6.56, 0.32, 28.4], [5.97, 2.04, 25.76], [6.48, 0.3, 23.29], [5.81, 1.73, 20.61], [1.19, 6.16, 30.86], [1.79, 4.45, 28.4], [1.2, 6.17, 25.76], [1.8, 4.46, 22.91], [1.55, 5.99, 20.09], [3.58, 4.09, 30.86], [4.18, 2.38, 28.4], [3.58, 4.11, 25.76], [4.18, 2.39, 23.24], [3.94, 4.14, 20.6]], "relaxed_positions_A": [[2.09, 1.2, 7.54], [0.0, 0.0, 8.39], [0.0, 2.41, 9.24], [2.09, 1.2, 10.09], [0.0, 0.0, 10.95], [0.0, 2.41, 11.8], [2.09, 1.2, 12.65], [0.0, -0.0, 13.5], [0.0, 2.41, 14.35], [2.09, 1.2, 15.21], [0.0, -0.0, 16.07], [0.0, 2.39, 16.91], [2.06, 1.19, 17.79], [0.0, -0.0, 18.67], [0.0, 4.82, 7.54], [-2.09, 3.61, 8.39], [-2.09, 6.02, 9.24], [0.0, 4.82, 10.09], [-2.09, 3.61, 10.95], [-2.09, 6.02, 11.8], [0.0, 4.82, 12.65], [-2.09, 3.61, 13.5], [-2.09, 6.02, 14.35], [0.0, 4.82, 15.2], [-2.09, 3.61, 16.04], [-2.1, 6.02, 16.91], [-0.0, 4.82, 17.71], [-2.11, 3.57, 18.49], [6.26, 1.2, 7.54], [4.17, 0.0, 8.39], [4.17, 2.41, 9.24], [6.26, 1.2, 10.09], [4.17, 0.0, 10.95], [4.17, 2.41, 11.8], [6.26, 1.2, 12.65], [4.17, -0.0, 13.5], [4.17, 2.41, 14.36], [6.26, 1.2, 15.21], [4.18, -0.0, 16.04], [4.17, 2.41, 16.94], [6.29, 1.19, 17.79], [4.15, 0.04, 18.49], [4.17, 4.82, 7.54], [2.09, 3.61, 8.39], [2.09, 6.02, 9.24], [4.17, 4.82, 10.09], [2.09, 3.61, 10.95], [2.09, 6.02, 11.8], [4.17, 4.82, 12.65], [2.09, 3.61, 13.5], [2.09, 6.02, 14.35], [4.17, 4.82, 15.21], [2.09, 3.61, 16.04], [2.1, 6.03, 16.92], [4.17, 4.84, 17.79], [2.13, 3.61, 18.49], [2.99, 1.01, 30.9], [-0.59, 6.53, 28.43], [2.99, 1.02, 25.8], [-0.61, 6.51, 22.92], [2.75, 1.32, 20.57], [0.6, 3.08, 30.9], [1.2, 1.37, 28.43], [0.61, 3.09, 25.8], [1.27, 1.49, 23.32], [0.19, 2.85, 20.02], [4.18, 7.21, 30.9], [4.78, 5.5, 28.43], [4.19, 7.22, 25.8], [4.88, 5.36, 23.31], [4.16, 7.23, 21.22], [-1.78, 5.14, 30.9], [-1.18, 3.43, 28.43], [-1.77, 5.15, 25.8], [-1.14, 3.39, 22.94], [-1.79, 5.62, 20.05], [5.97, 2.04, 30.9], [6.57, 0.33, 28.43], [5.98, 2.05, 25.8], [6.4, 0.31, 23.29], [5.8, 1.73, 20.57], [1.2, 6.17, 30.9], [1.8, 4.46, 28.43], [1.21, 6.18, 25.8], [1.81, 4.5, 22.89], [1.59, 5.98, 20.03], [3.58, 4.11, 30.9], [4.18, 2.4, 28.43], [3.59, 4.12, 25.8], [4.17, 2.4, 23.24], [3.95, 4.18, 20.55]], "largest_force_eV_per_A": 0.066}, "run_times": ["structure search with the learned potential PET-MAD and D3 (91 atoms): 81 s on 16 vCPUs (Intel Xeon).", "r²SCAN+rVV10 relaxation of a slab in our DFT code, 3 runs (35 to 91 atoms): 45 to 2,701 s each on 16 vCPUs (Intel Xeon).", "r²SCAN+rVV10 single point of a slab in our DFT code (91 atoms): 2,115 s on 60 vCPUs (AMD EPYC).", "r²SCAN+rVV10 single point of a slab in our DFT code (56 atoms): 248 s on 60 vCPUs (AMD EPYC).", "r²SCAN+rVV10 single point of a slab in our DFT code (35 atoms): 33 s on 16 vCPUs (Intel Xeon)."]}